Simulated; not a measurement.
{"formula": "BaCaCuGe3", "space_group": "Fmmm", "property": "Bader charges", "method": {"name": "r²SCAN, with Bader's analysis of the density", "program": "our DFT code", "known_error": "In our tests on over 100 crystals, our DFT code's and VASP's mean charges of an element differed by 0.01 e in the median, and by about 0.3 e at most, in perchlorates, where our DFT code's match a calculation with all the electrons."}, "notes": ["Sites are numbered by element in the order of the structure's list, and are given only where an element's atoms differ by 0.05 e or more.", "A Bader charge is not an oxidation state: in a salt it's usually smaller, and in an alloy it also counts how the atoms share the space.", "Our own script averages the atoms' charges, and gives any maximum of the density on a bond between two like atoms of a non-metal or metalloid to those atoms.", "Electrons between the atoms, as in an electride, count as an atom's unless the density has a maximum there."], "values": {"mean_charges_e": {"Ba": 1.23, "Ca": 1.42, "Cu": -0.32, "Ge": -0.78}, "charges_of_unlike_sites_e": {"Ge1": -0.86, "Ge2": -0.74}, "mean_basin_volumes_Å3": {"Ba": 26.4, "Ca": 15.9, "Cu": 19.9, "Ge": 27.8}}, "structure": {"cell": {"a": 8.405, "b": 9.382, "c": 14.767}, "sites": [["Ba", "8f", 0.25, 0.25, 0.25], ["Ca", "8h", 0, 0.2388, 0], ["Cu", "8i", 0, 0, 0.3338], ["Ge", "8i", 0, 0, 0.1642], ["Ge", "16n", 0.2389, 0, 0.4179]], "relaxed_in": "r²SCAN", "starting_structure": "a calculated one from the Open Quantum Materials Database"}, "ground_state": {"method": "r²SCAN", "program": "our DFT code", "energy_above_hull_meV_per_atom": 43, "magnetic_order": "none"}, "run_times": {"this_property": ["Our DFT code, r²SCAN single point with Bader charges (12 atoms, 360 k-points): 22 s on 16 vCPUs (Intel Xeon)."]}}